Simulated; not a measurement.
{"formula": "YCrO4F", "space_group": "C2/m", "property": "Seebeck coefficient against doping and temperature", "of": {"carriers": "electrons"}, "method": {"name": "Boltzmann equation at a constant relaxation time, on HSE06's bands with spin–orbit coupling, as our own script fitted them to its levels and r²SCAN's", "program": "The DFT code and BoltzTraP2 26.3.1", "known_error": "In our only tests with gaps over 1 eV in r²SCAN, on three oxides and TiCoSb, whose gaps reach 2.2 eV, it fell short of all 14 measured coefficients, typically by a third."}, "notes": ["BoltzTraP2 interpolated the bands from 143 k-points that symmetry leaves distinct, and misses further points near the edges by about 1 meV.", "Each mass is that of one parabolic band with as many electrons and the same conductivity or Seebeck coefficient.", "The values without an axis are for grains of all orientations side by side. In so low a symmetry the axes are the conductivity's principal ones, which are found anew at each doping and temperature.", "While one sign of carrier conducts, the coefficient depends on how the relaxation time changes with energy, and not on its length. The second set of values has scattering in proportion to the density of states, which in doped crystals missed measurements by more, nearly always falling short, and sometimes had the wrong sign.", "The highest power factor is sought among the dopings of 10¹⁷ to 10²¹ per cm³ that give the coefficient the carriers' own sign, and leave the Fermi level within 0.5 eV of the gap.", "Doping only moves the Fermi level in the static crystal's bands, which is crude at 10²¹ per cm³. Phonon drag and polarons are left out, and whether the crystal can be so doped or so heated isn't calculated.", "The remaining notes are on the crystal's structure and ground state.", "In a chromate or an alkali metal's vanadate, the gap in r²SCAN can be too wide, as four were by 15 to 23% in our tests."], "values": {"net_doping_per_cm3": [1e+18, 1e+19, 1e+20, 1e+21], "seebeck_coefficient_microvolt_per_K": {"300 K": [-576, -379, -190, -56], "600 K": [-673, -475, -281, -117], "900 K": [-740, -542, -346, -166]}, "seebeck_coefficient_with_scattering_by_density_of_states_microvolt_per_K": {"300 K": [-524, -327, -145, -9], "600 K": [-612, -414, -220, -45], "900 K": [-672, -474, -277, -90]}, "seebeck_coefficient_by_axis_microvolt_per_K": {"best conducting": {"300 K": [-574, -377, -188, -58], "600 K": [-675, -477, -283, -125], "900 K": [-745, -547, -351, -173]}, "second": {"300 K": [-577, -380, -190, -46], "600 K": [-665, -466, -271, -122], "900 K": [-748, -549, -353, -172]}, "third": {"300 K": [-579, -382, -193, -62], "600 K": [-680, -482, -288, -98], "900 K": [-726, -527, -331, -147]}}, "conductivity_over_relaxation_time_1e18_per_ohm_m_s": {"300 K": [0.014, 0.14, 1.4, 11], "600 K": [0.012, 0.11, 1.1, 8.4], "900 K": [0.0077, 0.076, 0.74, 6.0]}, "conductivity_over_relaxation_time_by_axis_1e18_per_ohm_m_s": {"best conducting": {"300 K": [0.018, 0.18, 1.8, 14], "600 K": [0.015, 0.15, 1.4, 11], "900 K": [0.0099, 0.099, 0.97, 7.9]}, "second": {"300 K": [0.013, 0.13, 1.3, 9.9], "600 K": [0.01, 0.1, 0.98, 7.3], "900 K": [0.0067, 0.067, 0.65, 5.3]}, "third": {"300 K": [0.012, 0.12, 1.2, 9.8], "600 K": [0.0097, 0.097, 0.95, 6.9], "900 K": [0.0064, 0.063, 0.62, 4.7]}}, "fermi_level_above_the_conduction_band_bottom_eV": {"300 K": [-0.11, -0.05, 0.02, 0.17], "600 K": [-0.28, -0.16, -0.04, 0.12], "900 K": [-0.49, -0.31, -0.13, 0.06]}, "conductivity_mass_in_electron_masses": {"300 K": [2.0, 2.0, 2.0, 2.5], "600 K": [2.4, 2.5, 2.5, 3.4], "900 K": [3.7, 3.7, 3.8, 4.7]}, "seebeck_mass_in_electron_masses": {"300 K": [1.9, 1.9, 1.9, 1.9], "600 K": [2.0, 2.0, 2.0, 2.2], "900 K": [2.3, 2.3, 2.3, 2.4]}, "highest_power_factor_over_relaxation_time_1e10_W_per_m_K2_s": {"300 K": 5.4, "600 K": 12, "900 K": 16}, "doping_at_that_power_factor_per_cm3": {"300 K": 2e+20, "600 K": 5e+20, "900 K": 9e+20}, "seebeck_coefficient_at_that_power_factor_microvolt_per_K": {"300 K": -141, "600 K": -159, "900 K": -176}, "gap_of_these_bands_eV": 3.78}, "structure": {"cell": {"a": 9.204, "b": 7.156, "c": 6.625, "beta": 106.63}, "sites": [["Y", "4i", 0.2046, 0, 0.1053], ["Cr", "4i", 0.3499, 0, 0.7225], ["O", "4i", 0.2594, 0, 0.476], ["O", "4i", 0.4697, 0, 0.2462], ["O", "8j", 0.1983, 0.3185, 0.153], ["F", "4i", 0.0143, 0, 0.8197]], "relaxed_in": "r²SCAN", "starting_structure": "a calculated one from the Alexandria database"}, "ground_state": {"method": "r²SCAN", "program": "dft", "energy_above_hull_meV_per_atom": 4, "magnetic_order": "none"}, "notes_on_the_results": {"notes": ["The bands are r²SCAN's, corrected by a fit to HSE06's own levels at 40 k-points. Near the edges the fit misses a point that is left out of it by about 4 meV, on average.", "The bands have a gap of 3.78 eV, against a gap of 2.66 eV in r²SCAN with spin–orbit coupling.", "Within 0.3 eV of their bottom, the conduction bands have minima at the zone-boundary point k = (0, 0, 0.5) (one valley), at the zone-boundary point k = (1, 0, −0.5) (one valley, 0.25 eV higher) and at a point near k = (0.46, 0.24, −0.53) (one valley, 0.27 eV higher). Here k is in the reciprocal axes of the conventional cell. Valleys with a barrier of under 15 meV between them count as one."]}, "run_times": {"this_property": ["r²SCAN+SOC single point with band energies, 4 runs (14 atoms, 48 k-points): from 10 s (bands at 8 k-points) to 72 s (bands at 104 k-points) on 16 vCPUs (Intel Xeon), summing to 2.0 min.", "Gaussian-process model of a hybrid's correction to the bands, 3 runs: 1 s each on 4 vCPUs, summing to 3 s.", "HSE06+SOC single point with band energies, 2 runs (14 atoms, 18 k-points, light settings): 1.8 min (bands at 14 k-points) and 3.7 min (bands at 18 k-points) on 16 vCPUs (Intel Xeon).", "BoltzTraP2, band interpolation and Boltzmann transport (14 atoms, 11 bands, 143 irreducible k-points): 4 s on 4 vCPUs (AMD EPYC).", "BoltzTraP2, band interpolation and search for valleys (14 atoms, 11 bands, 143 irreducible k-points): 2 s on 4 vCPUs (AMD EPYC).", "Together these used 2.0 vCPU-hours."]}}